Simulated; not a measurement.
{"formula": "Gd(OH)2Br", "space_group": "P2_1/m", "property": "altermagnetism and spin splitting", "method": {"name": "r²SCAN+rVV10", "program": "dft", "known_error": "Its classing of a given order agreed with a second analysis for all 137 antiferromagnets in our tests, so it is as sure as the calculated order and structure."}, "notes": ["These values belong to the calculated collinear order, which may well not be the real one, and another order would have others.", "The remaining notes are on the crystal's structure and ground state.", "The gap in r²SCAN+rVV10 is typically 20 to 30% too narrow, by our tests.", "r²SCAN+rVV10 can choose the wrong magnetic order, or give one to a crystal that really has none."], "caution": "The crystal's structure or ground state is in some doubt; see the notes after the results.", "values": {"is_altermagnet": false, "largest_spin_moment_within_a_sphere_μB": 6.89}, "structure": {"cell": {"a": 6.173, "b": 3.788, "c": 6.941, "beta": 110.57}, "sites": [["Gd", "2e", 0.2001, 0.25, 0.3816], ["O", "2e", 0.0627, 0.25, 0.6576], ["O", "2e", 0.6039, 0.25, 0.4218], ["H", "2e", 0.1776, 0.25, 0.7951], ["H", "2e", 0.6162, 0.25, 0.2866], ["Br", "2e", 0.7314, 0.25, 0.9375]], "relaxed_in": "r²SCAN+rVV10", "starting_structure": "a calculated one, made by putting other elements into a structure from the Materials Project or the Crystallography Open Database and relaxing it with the learned potential PET-OMat"}, "ground_state": {"method": "r²SCAN+rVV10", "program": "dft", "energy_above_hull_meV_per_atom": 0, "magnetic_order": "antiferromagnetic"}, "notes_on_the_results": {"notes": ["In the calculated order, spins are opposed in all of the Gd–Gd pairs at 3.79 Å and in half at 3.90 Å. The real crystal's pattern can be another.", "It isn't an altermagnet, since a translation takes one spin's atoms to the other's, which makes the two spins' bands the same at every k-point. None of the orders that were searched is one.", "The remaining notes are on the crystal's structure and ground state.", "The crystal's strongest bonds, judged by their lengths, formed layers before its relaxation, and now form a three-dimensional network."]}}